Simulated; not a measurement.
{"formula": "ZrRh4Pt7", "space_group": "P-1", "property": "Bader charges", "method": {"name": "r²SCAN, with Bader's analysis of the density", "program": "our DFT code", "known_error": "In our tests on over 100 crystals, our DFT code's and VASP's mean charges of an element differed by 0.01 e in the median, and by about 0.3 e at most, in perchlorates, where our DFT code's match a calculation with all the electrons."}, "notes": ["Sites are numbered by element in the order of the structure's list, and are given only where an element's atoms differ by 0.05 e or more.", "A Bader charge is not an oxidation state: in a salt it's usually smaller, and in an alloy it also counts how the atoms share the space.", "Our own script averages the atoms' charges, and gives any maximum of the density on a bond between two like atoms of a non-metal or metalloid to those atoms.", "Electrons between the atoms, as in an electride, count as an atom's unless the density has a maximum there.", "The values leave out spin–orbit coupling."], "structure": {"cell": {"a": 4.832, "b": 5.537, "c": 7.329, "alpha": 112, "beta": 90.31, "gamma": 90.02}, "sites": [["Zr", "1a", 0, 0, 0], ["Rh", "2i", 0.1637, 0.0826, 0.6616], ["Rh", "2i", 0.3266, 0.6693, 0.3306], ["Pt", "1c", 0, 0.5, 0], ["Pt", "2i", 0.1694, 0.5801, 0.6627], ["Pt", "2i", 0.3401, 0.1607, 0.3296], ["Pt", "2i", 0.4987, 0.2534, 0.9992]], "relaxed_in": "r²SCAN", "starting_structure": "a calculated one from the Alexandria database"}, "values": {"mean_charges_e": {"Zr": 1.9, "Rh": 0.11, "Pt": -0.34}, "charges_of_unlike_sites_e": {"Rh1": 0.03, "Rh2": 0.19, "Pt1": -0.4, "Pt2": -0.3, "Pt3": -0.31, "Pt4": -0.37}, "mean_basin_volumes_Å3": {"Zr": 11.1, "Rh": 14.1, "Pt": 16.3}}, "ground_state": {"method": "r²SCAN", "program": "our DFT code", "energy_above_hull_meV_per_atom": 66, "magnetic_order": "none"}, "run_times": {"this_property": ["Our DFT code, r²SCAN single point with Bader charges (12 atoms, 480 k-points): 46 s on 16 vCPUs (Intel Xeon)."]}}